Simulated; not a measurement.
{"formula": "K3Na(BO3)2", "space_group": "P-3m1", "property": "effective masses", "method": {"name": "r²SCAN without spin–orbit coupling or phonons, as the bare bands' conductivity masses, averaged over each edge's carriers at 300 K", "program": "The DFT code and BoltzTraP2 26.3.1"}, "notes": ["A carrier's mass is the harmonic mean over directions.", "The distance to the next band is the least at one k-point, among the states within 0.1 eV of the edge.", "The masses are averaged over magnetic domains.", "The moments are held in their order, which a real crystal may have lost at 300 K. Another order, even of nearly the same energy, can halve or double a heavy mass.", "Values are capped at 50 mₑ. A heavier mass is only rough, and the interpolation's noise can make it far too light.", "The remaining notes are on the crystal's structure and ground state.", "r²SCAN can choose the wrong magnetic order, or give one to a crystal that really has none."], "caution": "Some of these results are doubtful; see the notes after them.", "structure": {"cell": {"a": 5.696, "c": 6.71}, "sites": [["K", "1a", 0, 0, 0], ["K", "2d", "1/3", "2/3", 0.2942], ["Na", "1b", 0, 0, 0.5], ["B", "2d", "1/3", "2/3", 0.7244], ["O", "6i", 0.1957, 0.8043, 0.7201]], "relaxed_in": "r²SCAN", "starting_structure": "a calculated one from the Alexandria database"}, "values": {"electron_mass_mₑ": 9.3, "electron_masses_by_direction_mₑ": {"in the ab plane": 6.3, "along c": "over 50"}, "electron_density_of_states_mass_mₑ": 17, "effective_density_of_conduction_states_at_300_K_per_cm3": 1.8e+21, "distance_to_the_next_conduction_band_of_its_spin_eV": 0.0, "hole_mass_mₑ": 5.1, "hole_masses_by_direction_mₑ": {"in the ab plane": 3.6, "along c": 42}, "hole_density_of_states_mass_mₑ": 7.9, "effective_density_of_valence_states_at_300_K_per_cm3": 5.5e+20, "distance_to_the_next_valence_band_of_its_spin_eV": 0.05}, "ground_state": {"method": "r²SCAN", "program": "dft", "energy_above_hull_meV_per_atom": 69, "magnetic_order": "antiferromagnetic"}, "notes_on_the_results": {"notes": ["Electrons: 6.32 mₑ in the ab plane and 190 along c, with a harmonic mean of 9.33. Their density-of-states mass, with all bands and valleys, is 17.3 mₑ. At the edge's own wavevector, the next band of its spin lies 0.02 eV higher. Among the states within 0.1 eV of the edge, that vertical distance falls to zero.", "The gap of these bands, 1.05 eV, is well under HSE06's, 1.90, so their edges may be other states than the real ones, or have other shapes.", "The magnetic cell is twice as large as the crystal's primitive cell. That folds the bands, so the next band can be the same one, brought from another wavevector.", "The remaining notes are on the crystal's structure and ground state.", "Where a spin is spread over several atoms, as here, the gap in r²SCAN was typically about half of HSE06's in our tests."], "on_the_method": {"known_error": "We have no test on magnets or on bands as narrow as its electrons' and holes', whose masses depend strongly on the functional, and whose real carriers often hop as small polarons."}}, "run_times": {"this_property": ["r²SCAN single point with band energies, 6 runs (24 atoms, 144 k-points, spin-polarised): from 9 s (bands at 1 k-point) to 2.0 min (bands at 320 k-points) on 16 vCPUs, summing to 7.2 min.", "BoltzTraP2, band interpolation and Boltzmann transport (24 atoms, 20 bands, 547 irreducible k-points): 8 s on 4 vCPUs (AMD EPYC).", "Together these used 1.9 vCPU-hours."]}}